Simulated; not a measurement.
{"formula": "Ca4(CN2)N2", "space_group": "Pnma", "property": "point defect", "of": {"defect": "interstitial H"}, "method": {"name": "r²SCAN supercell at one k-point, searched from several starting structures in PBEsol, corrected for its size, and set against HSE06's band edges", "program": "VASP 6.6.1, with our DFT code for the band edges and the permittivity, and pydefect 0.10.1 for the correction", "known_error": "Hydrogen's levels were 0.07 eV from measured ones on average in eight semiconductors; formation energies were 0.5 eV off for Schottky and Frenkel pairs, nearly all in halides, and a like calculation of neutral oxygen vacancies was 0.8 eV off."}, "notes": ["Charges from +1 to −1 were calculated, in a supercell of 108 atoms whose images lie 10.7 Å apart. There, at one mean-value k-point, away from Γ, VASP relaxed twelve defect structures with PBEsol, and then, with r²SCAN, the best at each charge that the defect held. A relaxation stops, often at its first step in the second functional, once it is predicted to gain under 4 meV more in the first or 8 meV in the second, and that gain is counted. One that runs out of steps may have up to 50 meV left. The size correction (after Kumagai and Oba) uses a static permittivity of 14.1 to 16.0 by axis.", "Only its likeliest places were calculated, so a lower one may have been missed. Only the nearest neighbours are listed, so longer bonds may be left out. HSE06 often makes so wide a gap too narrow, by a few tenths of an eV or, in the widest, by over 2 eV, so levels may lie further from one edge or both than is given, and one just inside the true gap may be missed. The edges' error also passes into the formation energies of charged states, and of those with a shallow or localised carrier.", "The remaining notes are on the crystal's structure and ground state.", "The gap in r²SCAN is typically 20 to 30% too narrow, by our tests."], "structure": {"cell": {"a": 11.414, "b": 3.555, "c": 13.841}, "sites": [["Ca", "4c", 0.1133, 0.25, 0.1718], ["Ca", "4c", 0.1403, 0.25, 0.7605], ["Ca", "4c", 0.3764, 0.25, 0.8845], ["Ca", "4c", 0.3797, 0.25, 0.46], ["C", "4c", 0.3603, 0.25, 0.0873], ["N", "4c", 0.2332, 0.25, 0.3154], ["N", "4c", 0.2672, 0.25, 0.0423], ["N", "4c", 0.4543, 0.25, 0.1318], ["N", "4c", 0.5003, 0.25, 0.6167]], "relaxed_in": "r²SCAN", "starting_structure": "a calculated one from the Materials Project"}, "values": {"host_band_gap_eV": 2.79, "stable_charges": [1, -1], "transition_levels": [{"charges": "+1/-1", "above_valence_band_eV": 1.86, "below_conduction_band_eV": 0.93}], "formation_energy_with_fermi_level_at_valence_band_top_eV": {"+1": -1.01, "-1": 2.71}, "formation_energy_with_fermi_level_in_mid_gap_eV": 0.38, "growth_for_these_energies": {"favours_the_defect": "most", "chemical_potentials_from_elements_at_0_K_eV": {"H": -0.8}, "in_equilibrium_with": ["N₂ gas at 1000 K and 1 bar", "solid CaCN₂ from the Materials Project", "solid Ca₂NH from the Materials Project"]}}, "ground_state": {"method": "r²SCAN", "program": "our DFT code", "energy_above_hull_meV_per_atom": 0, "magnetic_order": "none"}, "notes_on_the_results": {"notes": ["Aligned by the mean electrostatic potential, HSE06's valence-band top lies 0.48 eV below r²SCAN's, and its conduction-band bottom 0.16 eV above r²SCAN's, whose gap is 2.14 eV with the supercell's settings. Unless it is said below, a deep level stays put while those edges move, so its depth changes by that edge's shift.", "The level (+1/−1) takes more than one electron at once (negative U), and there the charge 0 lies 0.30 eV higher with its electron self-trapped (and its self-interaction taken out).", "At a charge of +1, it has 1 N at 1.03 Å. At a charge of −1, it has 3 Ca at 2.29 to 2.35 Å, 3 C at 2.57 to 2.60 Å and 1 N at 2.59 Å.", "From H₂ gas at 1000 K and 1 bar, whatever else that would form, H⁺ costs −1.10 eV with the Fermi level at the valence-band top.", "The following capture's numbers are only for information, and aren't settled, since one of its two states is never stable. At a charge of 0 the defect can capture a hole from the valence-band top, which frees 2.16 eV. The atoms then move, by 2.7 amu^½ Å in mass-weighted distance, and give 1.44 eV to phonons, so the emission peaks at 0.72 eV. Of that relaxation, 0.21 eV is the correction for the cell's size, mostly for the ions' polarisation beyond it. The motion and its forces are only those within the cell. By the forces that set off that motion, the phonons' mean energy is 84 meV, and so the Huang–Rhys factor is 17. That makes the band 0.82 eV wide at half its height in the cold, and 0.85 eV at 300 K. The two states' parabolas cross 0.09 eV up, which is the classical barrier to capture without light. Any error in HSE06's gap passes into these energies. This capture is at the level (+1/0), 2.16 eV above the valence-band top and 0.63 eV below the conduction-band bottom. That isn't among the levels above, since the state at a charge of 0 misses being stable by 0.30 eV where it comes nearest. In that state the electron traps itself. 27% of its orbital is on one N, with 22% on one C, 21% on another N and 9% on one Ca nearby. The first N's bond to C, of 1.24 Å, lengthens by 0.06 Å, and its 4 bonds to Ca, of 2.63 to 2.76 Å, shorten by between 0.05 and 0.20 Å. At one C, the angle between its two bonds closes from 179° to 149°.", "With the Fermi level at the valence-band top, the formation energy is 1.15 eV at a charge of 0. By these runs that charge is never stable.", "H₂ and N₂ are taken as no richer than at 1000 K and 1 bar, and all else is at 0 K. With the Fermi level less than 1.01 eV above the valence-band top, or less than 0.08 eV below the conduction-band bottom, its energy is below zero, so it would form until it had pushed the Fermi level back."]}, "run_times": {"this_property": ["Our DFT code, r²SCAN single point (36 atoms, 20 k-points): 26 s on 4 vCPUs (Intel Xeon Platinum 8259CL).", "Our DFT code, HSE06 single point with band energies (36 atoms, 24 k-points, bands at 1 k-point): 2.7 min on 32 vCPUs (Intel Xeon).", "Our DFT code, r²SCAN single point with band energies (36 atoms, 48 k-points, bands at 4 k-points): 22 s on 4 vCPUs (AMD EPYC 9R45).", "Our DFT code, r²SCAN DFPT Γ-point phonons, permittivity and Born charges with their ground state (36 atoms, 28 k-points, further k-points of its own for the field's response): 89 s on 16 vCPUs (AMD EPYC).", "pydefect, finite-size charge corrections, 16 runs: 2 to 5 s each on 4 vCPUs (AMD EPYC), summing to 46 s.", "Its runs, timed or not, include those on the perfect crystal, and any on an element, but not those behind its hull of competing phases."]}}